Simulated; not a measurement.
{"formula": "Zr2Rh2Zn", "space_group": "Immm", "property": "electric field gradients and quadrupole couplings", "method": {"name": "r²SCAN", "program": "dft", "known_error": "In our tests on 74 crystals, 83 quadrupole couplings of various elements lay typically 10% from the measured ones, and within 25% four times in five, though small ones can be far off."}, "notes": ["The gradients are for atoms at rest. Vzz is the tensor's principal value of largest size. A coupling is the size of eQVzz/h, for the isotope's tabulated quadrupole moment Q (Stone, IAEA, INDC(NDS)-0833, 2021)."], "caution": "Some of these results are doubtful; see the notes after them.", "structure": {"cell": {"a": 4.219, "b": 5.56, "c": 7.498}, "sites": [["Zr", "4i", 0, 0, 0.2991], ["Rh", "4g", 0, 0.263, 0], ["Zn", "2b", 0, 0.5, 0.5]], "relaxed_in": "r²SCAN", "starting_structure": "a calculated one from the Alexandria database"}, "values": {"sites": {"Zr": {"Vzz_1e21_V_per_m2": -1.44, "asymmetry": 0.95, "isotope": "91Zr", "quadrupole_coupling_size_MHz": 6.11, "highest_NQR_line_MHz": 1.63}, "Rh": {"Vzz_1e21_V_per_m2": 13.6, "asymmetry": 0.46}, "Zn": {"Vzz_1e21_V_per_m2": 9.28, "asymmetry": 0.72, "Vzz_axis": "along c", "isotope": "67Zn", "quadrupole_coupling_size_MHz": 27.4, "highest_NQR_line_MHz": 7.57}}}, "ground_state": {"method": "r²SCAN", "program": "dft", "energy_above_hull_meV_per_atom": 74, "magnetic_order": "none"}, "notes_on_the_results": {"notes": ["At Zr and Rh, a coarser mesh of k-points may change the gradient by up to a quarter, or by 0.04 × 10²¹ V/m² where it is small.", "Where the asymmetry is near 1, Vzz's sign and axis say little."]}, "run_times": {"this_property": ["r²SCAN single point with electric field gradients (5 atoms, 4,800 k-points): 20 s on 16 vCPUs (Intel Xeon).", "r²SCAN single point with electric field gradients (5 atoms, 2,025 k-points): 36 s on 4 vCPUs (Intel Xeon).", "Together these used 7.7 vCPU-minutes."]}}